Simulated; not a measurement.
{"material": "amorphous SiO₂/largely crystalline HfO₂ with an oxide layer of 50% Ac and 50% Sn", "family": "dipole layers between amorphous silica and largely crystalline hafnia", "design": {"dopant": "Ac", "codopant": "Sn", "share": 50}, "added_cations_1e14_per_cm2": {"Ac": 3.63, "Sn": 3.63}, "method": "Learned potentials made this structure. NEP89 quenched the two films, and PET-MAD relaxed them, and then, with every mass set to 25 u, melted the middle of the stack at 5000 K, held it at 3200 K for 4.5 ps, cooled it to 1400 K in 9 ps and then to 100 K, and relaxed it. r²SCAN at 500 eV (PAW, Γ point, dipole correction) then relaxed it for up to 12 steps, towards 0.12 eV/Å. Atoms tagged 0 stayed where the potentials put them, and those tagged 2 moved as one body. The undoped stacks' and crystalline oxides' values were calculated beforehand in the DFT code, with the same PAW files. A threshold shift is the vacuum step of a blank, which is the same stack with a layer of HfO₂, less this stack's.", "check_against_measurements": "This method missed its check: for six elements, differences between mean shifts were 0.32 V off, where 0.25 was allowed and predicting no change gives 0.44. That supports a large change's direction, and not its size. The other quantities are unchecked. No measured shift was compared for Ac. No measured shift was compared for Sn.", "limits": "There is no silicon channel, gate metal or fixed charge, and the layer was put at the interface by hand. The potentials have no explicit long-range electrostatics. PET-MAD's energies favour large dipoles more than r²SCAN's do, so it probably exaggerates differences between layers. The slab's free faces can set its gap. The melt's height is fixed by an assumed volume for each oxide, which the added thickness mostly repeats.", "note": "This is one small glass. Its step scatters from glass to glass by 0.6 to 1.2 V, depending on the layer, so only the mean of many is a prediction. A state's shares are as the DFT code divides it among the atoms, and another division would give other shares.", "zero_of_the_shifts": "The blank only adds HfO₂ to HfO₂, which should shift nothing, yet its vacuum step lies 0.26 ± 0.05 V from that of the stack with no layer, for an unknown cause. So the zero of these shifts is unsure by about that much, and those from the blank were mostly more negative than the measured ones.", "threshold_shift_of_all_cells_V": {"mean": -0.503, "standard_error": 0.077, "cells": 111, "mean_from_the_stack_with_no_layer": -0.244}, "r2SCAN": {"vacuum_step_hafnia_less_silica_eV": -0.453, "slab_gap_eV": 2.618, "highest_filled_state_shares": {"O": 0.96, "Si": 0.0, "Hf": 0.03, "Sn": 0.01, "Ac": 0.01}, "lowest_empty_state_shares": {"O": 0.52, "Si": 0.03, "Hf": 0.02, "Sn": 0.42, "Ac": 0.01}, "threshold_shift_V": -0.001, "largest_force_left_eV_per_angstrom": 0.782, "dopants": {"Ac": {"effective_coordination_number": 5.95, "oxygen_bond_angstrom": 2.534, "share_of_its_oxygens_on_Si": 0.15, "share_of_its_oxygens_on_Hf": 0.7}, "Sn": {"effective_coordination_number": 4.65, "oxygen_bond_angstrom": 2.007, "share_of_its_oxygens_on_Si": 0.25, "share_of_its_oxygens_on_Hf": 0.5}}, "Si_O_Si_bridges": 44, "oxygens_on_one_Si": 8, "O_O_bonds": 0}, "structure_from_the_learned_potentials": {"cell_angstrom": [10.5, 10.5, 30.0], "elements": "O O Si Si Si O O O Si O O Si O O Si O Si O Si Si O O O O O Si O Si O O O O Si O Si Si O O Si O O O O Si O O O O O O Si O O Si O O O O O O Si O Si O Si Si O O O Si Si O O O O O O O Hf O O Hf O Hf O Hf Hf O Hf O Hf Hf O O Hf O O O Hf O O O O O O Hf O O Hf O O Hf O O Hf O Hf O Hf O Hf Hf Hf O Hf O Hf O O O Hf O O O O O O O O O Hf O O Hf O Sn O Ac Sn O Ac Ac O O O O Sn Ac Sn O O O O O O O", "tags": "1110001110011001101110100001111000000010001001111010111100111110101110002211112111212211122112112221222112211121111121111221221112121211221111121111111111111111111111", "positions_angstrom": [[6.628, 0.5, 10.879], [0.224, 0.612, 10.82], [1.683, 7.758, 10.454], [5.177, 0.056, 6.981], [10.236, 8.836, 7.367], [8.065, 0.122, 8.68], [1.885, 2.483, 10.379], [3.685, 0.62, 10.444], [7.928, 6.46, 10.945], [1.141, 4.42, 7.761], [4.697, 5.555, 5.801], [2.651, 5.365, 11.525], [8.606, 9.757, 11.166], [2.021, 5.082, 5.396], [1.091, 3.98, 6.194], [0.481, 8.571, 11.226], [6.943, 9.374, 11.542], [6.965, 6.523, 6.944], [10.026, 9.699, 10.475], [5.347, 3.365, 9.121], [8.107, 6.792, 9.358], [5.476, 10.496, 8.544], [3.247, 7.86, 14.909], [4.266, 1.364, 6.582], [8.49, 2.088, 6.952], [3.159, 6.142, 5.926], [2.283, 10.496, 5.611], [6.679, 0.76, 9.333], [10.067, 3.088, 11.508], [1.317, 4.712, 12.2], [6.56, 2.318, 8.854], [9.384, 10.019, 6.571], [2.674, 8.983, 6.124], [4.204, 9.258, 6.702], [2.622, 1.268, 6.594], [8.585, 3.684, 6.608], [8.774, 4.814, 7.788], [2.877, 6.382, 7.514], [3.91, 9.61, 11.066], [6.706, 0.15, 6.375], [2.934, 7.616, 5.242], [1.292, 8.655, 6.956], [1.422, 1.696, 12.916], [8.154, 0.487, 7.102], [1.854, 2.555, 6.016], [9.345, 5.725, 11.394], [2.839, 4.972, 9.922], [5.388, 8.925, 11.013], [3.91, 2.724, 8.766], [9.471, 7.399, 7.174], [2.925, 1.643, 9.466], [7.084, 4.106, 6.017], [6.708, 5.44, 11.197], [9.395, 4.97, 15.224], [7.484, 7.773, 11.731], [5.303, 3.471, 10.726], [10.009, 3.853, 5.761], [5.543, 4.683, 8.164], [2.884, 8.761, 10.062], [1.179, 6.701, 9.318], [10.168, 4.569, 12.189], [0.334, 5.633, 15.641], [0.78, 1.988, 11.453], [2.164, 1.002, 8.154], [5.584, 4.538, 11.903], [2.068, 5.464, 8.577], [2.299, 6.934, 11.717], [3.468, 9.66, 12.627], [4.096, 5.165, 12.19], [8.352, 6.4, 7.807], [6.032, 5.204, 6.691], [10.206, 9.215, 8.948], [9.39, 3.23, 23.113], [1.884, 10.09, 22.494], [10.179, 5.403, 18.337], [9.106, 0.358, 17.505], [7.761, 0.866, 15.283], [7.1, 8.492, 15.4], [3.327, 8.491, 22.942], [9.379, 3.602, 16.17], [4.551, 6.33, 19.328], [7.866, 9.963, 18.941], [9.968, 8.574, 24.757], [5.887, 3.554, 21.931], [1.915, 1.496, 24.419], [3.096, 1.454, 22.756], [8.772, 9.606, 15.802], [5.002, 5.564, 21.93], [7.944, 2.153, 16.887], [4.144, 3.272, 22.909], [8.701, 1.311, 22.908], [0.528, 10.474, 20.894], [1.246, 9.834, 19.19], [6.825, 4.646, 23.653], [5.892, 10.252, 21.895], [9.371, 9.358, 20.096], [9.781, 6.924, 22.872], [7.227, 7.637, 24.684], [5.952, 6.51, 23.732], [3.309, 8.466, 20.929], [9.895, 10.065, 22.618], [1.519, 3.446, 22.619], [1.996, 8.542, 24.573], [6.889, 2.039, 22.628], [2.57, 7.831, 17.875], [0.641, 6.817, 24.332], [1.738, 6.706, 22.634], [6.134, 8.614, 19.943], [4.042, 8.498, 19.106], [7.4, 4.753, 21.09], [1.907, 4.921, 24.642], [5.259, 1.545, 19.19], [8.159, 5.896, 15.642], [8.188, 8.368, 17.667], [8.608, 4.69, 19.386], [5.111, 8.007, 17.222], [8.734, 5.134, 22.874], [1.978, 1.534, 20.956], [0.803, 3.248, 20.691], [6.809, 9.94, 13.081], [6.196, 6.611, 20.505], [3.038, 5.067, 22.933], [0.527, 3.279, 24.313], [9.884, 1.651, 21.124], [8.397, 8.434, 23.279], [9.91, 1.314, 24.601], [0.861, 4.236, 17.035], [5.401, 3.558, 19.929], [6.452, 3.291, 16.408], [7.394, 10.227, 23.277], [3.73, 4.454, 19.129], [9.931, 5.104, 24.654], [6.959, 0.579, 20.364], [5.411, 8.282, 22.495], [7.456, 6.938, 22.197], [3.248, 4.052, 14.654], [3.956, 6.657, 23.994], [4.322, 10.415, 23.18], [9.634, 9.984, 14.005], [7.27, 6.129, 18.797], [6.88, 7.007, 16.725], [4.684, 1.303, 21.172], [0.095, 8.763, 16.136], [0.702, 10.164, 24.207], [9.516, 4.53, 13.663], [2.598, 2.147, 14.471], [0.982, 3.02, 18.711], [0.156, 7.828, 18.269], [3.599, 6.762, 16.463], [1.382, 2.587, 16.017], [2.043, 0.894, 17.624], [1.362, 9.002, 13.927], [8.266, 2.942, 18.731], [9.901, 4.707, 21.007], [2.546, 4.51, 20.665], [3.785, 2.596, 18.233], [5.181, 3.798, 15.033], [5.048, 9.839, 14.707], [8.339, 0.963, 13.185], [2.496, 0.226, 15.226], [4.607, 1.784, 14.706], [4.102, 10.447, 18.691], [5.262, 5.706, 15.975], [6.572, 0.815, 17.837], [6.135, 3.988, 13.304], [2.692, 5.156, 17.422]]}, "structure_after_r2SCAN": {"cell_angstrom": [10.5, 10.5, 30.0], "elements": "O O Si Si Si O O O Si O O Si O O Si O Si O Si Si O O O O O Si O Si O O O O Si O Si Si O O Si O O O O Si O O O O O O Si O O Si O O O O O O Si O Si O Si Si O O O Si Si O O O O O O O Hf O O Hf O Hf O Hf Hf O Hf O Hf Hf O O Hf O O O Hf O O O O O O Hf O O Hf O O Hf O O Hf O Hf O Hf O Hf Hf Hf O Hf O Hf O O O Hf O O O O O O O O O Hf O O Hf O Sn O Ac Sn O Ac Ac O O O O Sn Ac Sn O O O O O O O", "tags": "1110001110011001101110100001111000000010001001111010111100111110101110002211112111212211122112112221222112211121111121111221221112121211221111121111111111111111111111", "positions_angstrom": [[6.589, 0.155, 10.835], [0.668, 0.568, 10.648], [1.565, 7.674, 10.428], [5.177, 0.056, 6.981], [10.236, 8.836, 7.367], [8.065, 0.122, 8.68], [2.004, 2.589, 10.423], [3.653, 0.578, 10.426], [7.812, 6.51, 10.937], [1.141, 4.42, 7.761], [4.697, 5.555, 5.801], [2.587, 5.285, 11.474], [8.959, 10.177, 11.357], [2.021, 5.082, 5.396], [1.091, 3.98, 6.194], [0.379, 8.45, 11.233], [6.4, 9.18, 11.524], [6.965, 6.523, 6.944], [10.257, 9.773, 10.485], [5.399, 3.382, 9.148], [7.983, 6.666, 9.342], [5.476, 10.496, 8.544], [3.646, 7.416, 14.969], [4.266, 1.364, 6.582], [8.49, 2.088, 6.952], [3.159, 6.142, 5.926], [2.283, 10.496, 5.611], [6.683, 0.691, 9.346], [10.055, 2.945, 11.395], [1.164, 4.749, 12.057], [6.604, 2.276, 9.015], [9.384, 10.019, 6.571], [2.674, 8.983, 6.124], [4.204, 9.258, 6.702], [2.622, 1.268, 6.594], [8.585, 3.684, 6.608], [8.774, 4.814, 7.788], [2.877, 6.382, 7.514], [3.555, 9.572, 11.05], [6.706, 0.15, 6.375], [2.934, 7.616, 5.242], [1.292, 8.655, 6.956], [1.392, 1.701, 12.935], [8.154, 0.487, 7.102], [1.854, 2.555, 6.016], [9.128, 5.634, 11.424], [2.893, 4.983, 9.881], [4.96, 8.7, 11.014], [3.991, 2.684, 8.816], [9.471, 7.399, 7.174], [2.928, 1.653, 9.47], [7.084, 4.106, 6.017], [6.463, 5.843, 11.511], [9.524, 4.563, 15.179], [7.551, 8.066, 11.343], [5.457, 3.665, 10.715], [10.009, 3.853, 5.761], [5.543, 4.683, 8.164], [2.614, 8.789, 9.938], [1.081, 6.604, 9.312], [10.047, 4.434, 12.097], [0.493, 5.17, 15.547], [0.891, 1.98, 11.433], [2.164, 1.002, 8.154], [5.511, 4.619, 12.007], [2.068, 5.464, 8.577], [2.332, 6.892, 11.645], [3.106, 9.598, 12.576], [3.939, 5.001, 12.281], [8.352, 6.4, 7.807], [6.032, 5.204, 6.691], [10.206, 9.215, 8.948], [9.562, 2.706, 23.06], [2.056, 9.567, 22.441], [10.282, 4.846, 18.236], [9.281, -0.082, 17.5], [8.325, 0.46, 15.034], [7.326, 8.148, 15.498], [3.498, 7.967, 22.89], [9.499, 3.171, 16.066], [4.729, 5.83, 19.251], [8.013, 9.468, 18.952], [10.14, 8.05, 24.705], [6.07, 3.047, 21.9], [2.087, 0.972, 24.366], [3.268, 0.93, 22.703], [9.134, 9.009, 16.022], [5.162, 5.058, 21.876], [8.154, 1.691, 16.79], [4.316, 2.749, 22.856], [8.873, 0.787, 22.856], [0.705, 9.984, 20.891], [1.52, 9.215, 19.302], [6.997, 4.123, 23.601], [6.046, 9.752, 21.845], [9.52, 8.884, 20.075], [9.953, 6.4, 22.819], [7.399, 7.113, 24.631], [6.124, 5.987, 23.68], [3.505, 7.922, 20.894], [10.067, 9.542, 22.565], [1.691, 2.922, 22.567], [2.168, 8.018, 24.52], [7.028, 1.479, 22.538], [2.784, 7.36, 17.834], [0.813, 6.293, 24.28], [1.91, 6.182, 22.581], [6.315, 8.154, 19.899], [4.206, 8.038, 19.084], [7.53, 4.252, 21.013], [2.079, 4.397, 24.589], [5.408, 1.033, 19.085], [8.31, 5.503, 15.633], [8.501, 7.845, 17.692], [8.731, 4.177, 19.317], [5.339, 7.572, 17.218], [8.906, 4.61, 22.821], [2.116, 1.033, 20.891], [0.963, 2.746, 20.646], [6.589, 9.612, 13.09], [6.343, 6.115, 20.49], [3.21, 4.543, 22.881], [0.698, 2.755, 24.261], [10.024, 1.155, 21.059], [8.569, 7.91, 23.226], [10.082, 0.79, 24.548], [1.034, 3.744, 16.942], [5.526, 3.006, 19.908], [6.628, 2.656, 16.151], [7.566, 9.703, 23.224], [3.898, 3.941, 19.082], [10.103, 4.581, 24.601], [7.086, 0.128, 20.264], [5.583, 7.758, 22.443], [7.632, 6.419, 22.139], [3.282, 3.614, 14.798], [4.128, 6.133, 23.941], [4.494, 9.891, 23.128], [9.755, 8.938, 14.018], [7.445, 5.673, 18.764], [7.088, 6.559, 16.773], [4.769, 0.688, 21.037], [0.445, 8.339, 16.374], [0.874, 9.64, 24.154], [9.488, 4.26, 13.586], [2.697, 1.678, 14.466], [1.116, 2.547, 18.65], [0.414, 7.217, 18.508], [3.837, 6.25, 16.523], [1.413, 2.037, 15.97], [2.058, 0.368, 17.665], [1.666, 8.331, 14.03], [8.298, 2.463, 18.602], [10.031, 4.187, 20.936], [2.695, 4.012, 20.598], [3.961, 2.112, 18.124], [5.241, 3.382, 14.991], [5.21, 9.534, 15.328], [8.505, -0.291, 13.252], [2.694, -0.233, 15.28], [4.712, 1.409, 14.492], [4.266, 9.946, 18.488], [5.466, 5.165, 16.121], [6.727, 0.259, 17.638], [6.123, 3.942, 13.309], [2.809, 4.694, 17.43]]}, "run_times": ["melt and quench of 2 cells with the learned potential PET-MAD, 64 runs (166 atoms): 2,729 to 7,114 s each on 4 vCPUs (AMD EPYC, Intel Xeon).", "r²SCAN relaxation, 127 runs (166 atoms): 375 to 3,554 s each on 16 vCPUs (AMD EPYC, Intel Xeon).", "HSE06 single point, 3 runs (166 atoms): 745 to 1,917 s each on 16 vCPUs (AMD EPYC, Intel Xeon)."]}